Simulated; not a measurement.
{"formula": "Eu3TaAs3O", "space_group": "Pnma", "property": "Mössbauer parameters", "of": {"nucleus": "151Eu"}, "method": {"name": "r²SCAN+rVV10", "program": "dft", "known_error": "In our tests its isomer shifts missed 26 measured ones by 1.3 mm/s on average, of a range of 14."}, "notes": ["The parameters are for atoms at rest. Velocities are for the γ ray of 21.54 keV. The coupling is eQVzz, for the ground level's tabulated quadrupole moment Q of +903 mb (Stone, IAEA, INDC(NDS)-0833, 2021). A site's number counts its element's sites in the structure's order.", "The isomer shift is against EuF₃, from the density at the nucleus by a straight line that is fitted to the measured shifts of 26 sites. It spreads the shifts of Eu(II) about half as widely again as they are measured. For Eu(III) it has held only in oxides and a fluoride. Beside Cl and Br, r²SCAN left that ion partly divalent, and its shift 4 mm/s too low. We haven't compared this nucleus's calculated couplings with measured ones.", "Spin–orbit coupling is left out, which can move the gradients at and beside Eu and Ta. In our tests it moved some heavy elements' by next to nothing, and Bi's in Bi₂Se₃ by over half.", "The gradients are those of the magnetic state, whose order, uneven filling of the orbitals or slight distortion can give a site a gradient or an asymmetry that the structure's symmetry forbids.", "In a metal, Eu that is really trivalent or of intermediate valence can come out too nearly divalent, with a shift that is several mm/s too low.", "The remaining notes are on the crystal's structure and ground state.", "r²SCAN can make the volume of a compound of divalent Eu 5% too small."], "caution": "The crystal's structure or ground state is in some doubt; see the notes after the results.", "values": {"sites": {"Eu1": {"isomer_shift_mm_per_s": -9.7, "quadrupole_coupling_mm_per_s": -9.29, "Vzz_1e21_V_per_m2": -7.39, "asymmetry": 0.18, "Vzz_axis": "towards a neighbouring O"}, "Eu2": {"isomer_shift_mm_per_s": -10.1, "quadrupole_coupling_mm_per_s": -10.48, "Vzz_1e21_V_per_m2": -8.34, "asymmetry": 0.74, "Vzz_axis": "at 15° to its shortest bond (to O)"}}, "mean_isomer_shift_mm_per_s": -10.0}, "structure": {"cell": {"a": 6.182, "b": 10.509, "c": 12.526}, "sites": [["Eu", "4c", 0.2343, 0.25, 0.128], ["Eu", "8d", 0.25, 0.5408, 0.3739], ["Ta", "4c", 0.1608, 0.25, 0.5532], ["As", "4c", 0.2373, 0.25, 0.3626], ["As", "8d", 0.2409, 0.5399, 0.1259], ["O", "4c", 0.3552, 0.25, 0.9414]], "relaxed_in": "r²SCAN+rVV10", "starting_structure": "a measured one from the Crystallography Open Database"}, "ground_state": {"method": "r²SCAN+rVV10", "program": "dft", "energy_above_hull_meV_per_atom": 0, "magnetic_order": "ferromagnetic"}, "notes_on_the_results": {"notes": ["No hyperfine field is given, since in our tests at Eu and Gd its contact part was 3 to 8 times the whole measured field.", "The remaining notes are on the crystal's structure and ground state.", "Its volume ends 5% smaller than in the measured structure from which it began, which is beyond the usual error.", "r²SCAN puts europium's filled 4f states too high, which often closes a gap, and then makes its magnetic order unreliable. In that functional the crystal's electrons nearly fill whole bands, so the real one may well be a semiconductor.", "Spin–orbit coupling takes the ground state's density of states at the Fermi level from 0.14 to 0.39 per eV per atom.", "r²SCAN+rVV10 can choose the wrong magnetic order in a metal."]}, "run_times": {"this_property": ["r²SCAN+rVV10 single point with electric field gradients, 2 runs (32 atoms, spin-polarised): 3.3 min (120 k-points) and 5.2 min (72 k-points) on 16 vCPUs."]}}